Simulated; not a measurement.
{"formula": "GaAl3P4", "space_group": "P-43m", "property": "a dopant's or impurity's charge states, levels and formation energy", "of": {"defect": "Si on Al's site"}, "series": ["Guests on Al's site in GaAl3P4 (P-43m)", "Si on Al's site in different crystals"], "results": {"r²SCAN": {"method": {"name": "r²SCAN supercell at one k-point, searched from several starting structures in PBEsol, corrected for its size, and set against HSE06's band edges, with the energies of the states that are stable or nearly so from a larger supercell of 96 atoms", "program": "VASP 6.6.1 for the supercells and the alignment of the band edges, and our DFT code for the host's permittivities, gap in HSE06 and competing phases, with our own scripts for the search, the relaxations and the size correction", "known_error": "As it's run here, 16 levels of single donors were 0.12 eV from measured ones on average, or 39% of their mean depth. It gave no value for 4 more, which may be the harder ones. The tests of the method as it's run here weren't blind: the calculation, and our rules for which values count, were refined after results on those cases had been seen, though nothing was fitted to them. With earlier builds and no larger supercell, a blind test missed our pass mark on 20 donors, whose depths were 0.15 eV from measured ones on average (75% of the mean depth). Formation energies were checked only for 8 interstitial 3d metals in Si, and were 0.43 eV (16%) from measured ones on average, and mostly too low.", "formation_energies": "They are VASP's, all lowered by 0.01 eV, which is our DFT code's difference from it on single points at a charge of +1, each with its own elements. That is because VASP's PAW files here are lighter."}, "values": {"host_band_gap_in_HSE06_eV": 2.31, "stable_charges": [1, 0], "transition_levels": [{"charges": "+1/0", "rests_on": "a hydrogen-like model with r²SCAN's band mass", "above_valence_band_eV": 2.16, "below_conduction_band_eV": 0.15, "kind": "shallow donor"}], "formation_energy_with_fermi_level_at_valence_band_top_eV": {"+1": -1.22, "0": 0.93, "-1": 3.92}, "formation_energy_with_fermi_level_in_mid_gap_eV": -0.07, "growth_for_these_energies": {"favours_the_defect": "most", "chemical_potentials_from_elements_at_0_K_eV": {"Si": -0.25, "Al": -1.38}, "in_equilibrium_with": ["solid SiP from the Materials Project", "solid AlP from the Materials Project"]}}, "bader_charges": {"method": "Bader's partition of r²SCAN's density in our DFT code, on VASP's structures and spins, in units of e. They are usually much smaller than formal charges.", "by_the_cell's_charge": {"+1": {"guest": 2.04, "atom_that_it_replaces": 2.21, "nearest_neighbours": [{"element": "P", "count": 4, "mean_charge": -1.71, "in_the_perfect_crystal": -1.89}]}}}, "second_code": {"method": "Our DFT code repeated the stable states in r²SCAN as single points on VASP's structures and spins, with its own PAW files and its own energies of the elements. It then searched each for a lower electronic state, with the spin free and the atoms held. The structures, the band edges, any change in a larger supercell and any hydrogen-like estimate are taken from the first calculation, so those aren't checked.", "formation_energy_from_the_elements_in_mid_gap": {"VASP_eV": 1.07, "dft_eV": 1.06, "difference_as_percent": -0.8}, "search_by_charge": {"+1": "It found no state more than 0.05 eV lower."}}}, "HSE06": {"method": {"name": "HSE06 supercell at one k-point, with the atoms relaxed from where r²SCAN left them after a search in PBEsol, and corrected for its size, with r²SCAN's changes of energy in a larger supercell of 96 atoms", "program": "Our DFT code, after the semilocal runs in VASP 6.6.1, with our own scripts for the search, the relaxations and the size correction", "known_error": "As it's run here, 19 levels of single donors were 0.10 eV from measured ones on average, or 32% of their mean depth. It gave no value for 1 more, which may be the harder ones. The tests of the method as it's run here weren't blind: the calculation, and our rules for which values count, were refined after results on those cases had been seen, though nothing was fitted to them. With an earlier build of VASP, no larger supercell and the atoms held, a blind test missed our pass mark on 20 donors, whose depths were 0.13 eV from measured ones on average (59% of the mean depth)."}, "values": {"host_band_gap_eV": 2.31, "stable_charges": [1, 0], "transition_levels": [{"charges": "+1/0", "rests_on": "a hydrogen-like model with r²SCAN's band mass", "above_valence_band_eV": 2.16, "below_conduction_band_eV": 0.15, "kind": "shallow donor"}]}}, "DD-RSH-CAM": {"method": {"name": "DD-RSH-CAM supercell at one k-point, with the atoms relaxed from where r²SCAN left them after a search in PBEsol, and corrected for its size, with r²SCAN's changes of energy in a larger supercell of 96 atoms", "program": "Our DFT code, after the semilocal runs in VASP 6.6.1, with our own scripts for the search, the relaxations and the size correction", "known_error": "As it's run here, 20 levels of single donors were 0.15 eV from measured ones on average, or 50% of their mean depth, and mostly too deep. The tests of the method as it's run here weren't blind: the calculation, and our rules for which values count, were refined after results on those cases had been seen, though nothing was fitted to them. With an earlier build of VASP, no larger supercell and the atoms held, a blind test missed our pass mark on 17 donors, whose depths were 0.19 eV from measured ones on average (79% of the mean depth)."}, "values": {"host_band_gap_eV": 2.46, "stable_charges": [1, 0], "transition_levels": [{"charges": "+1/0", "rests_on": "a hydrogen-like model with r²SCAN's band mass", "above_valence_band_eV": 2.31, "below_conduction_band_eV": 0.15, "kind": "shallow donor"}]}}}, "agreement": "The functionals r²SCAN, HSE06 and DD-RSH-CAM agree that this defect can turn positive (a donor level), and that it is stable at a charge of +1 and 0. A level counts here however deep it is, and needn't dope the crystal. The one level that can be compared is (+1/0): r²SCAN, HSE06 and DD-RSH-CAM make it shallow by the same hydrogen-like model, and differ by under 1% of the gap. These results aren't independent: the hybrids start from r²SCAN's structures and spins, or from each other's, and try no other charge, and r²SCAN takes HSE06's band edges.", "formation_energy_from_the_elements_in_mid_gap": {"about": "The guest comes from its element at 0 K, and any atom that it replaces returns to its own, so no compound limits their chemical potentials. The Fermi level is in the middle of HSE06's gap, and each method has its own lowest charge there. The elements have r²SCAN's structures and magnetic orders in each method, but for weak moments and moves worth under 0.05 eV, and any change that r²SCAN found in a larger supercell is added in each. Unless it's noted otherwise, the r²SCAN and rev-vdW-DF2 values are VASP's, shifted by our DFT code's difference from it on single points in r²SCAN. The HSE06 value comes from the same code and supercells as its levels, with no dispersion forces. The rev-vdW-DF2 value comes from single points in VASP on r²SCAN's structures and spins, at each charge within 0.5 eV of the lowest in r²SCAN. HSE06's and rev-vdW-DF2's formation energies haven't been checked against measurements.", "r²SCAN": {"program": "VASP, shifted towards our DFT code", "charge": 1, "energy_eV": 1.06}, "HSE06": {"program": "our DFT code", "charge": 1, "energy_eV": 1.06, "by_charge_with_fermi_level_at_valence_band_top_eV": {"+1": -0.09}}, "rev-vdW-DF2": {"program": "VASP, shifted towards our DFT code", "charge": 1, "energy_eV": 1.0}, "agreement": {"on_the_sign": "they agree", "spread_eV": 0.06, "spread_as_percent_of_the_mean_size": 6}}, "explaining_quantities": {"about": "These are for the first supercell, and the charges that came out stable, except those whose energy is only an estimate. Each functional relaxes from the last one's structure, and stops once it's predicted to gain under 8 meV more (16 in r²SCAN, after its first step), so distances may be a few hundredths of an Å off its own minimum, or still the last one's. One k-point can split bonds that should be equal, by as much as 6% for a soft centre in a narrow gap, and so a splitting of that size doesn't show a real distortion. A guest's move off its site may be false too. Orbitals are Kohn–Sham ones at the supercell's one k-point, which misses the band edges, and count from that functional's own valence-band top with no correction for the cell's charge, so they aren't transition levels. The nearest atoms needn't all be bonded.", "host_band_edges_on_r²SCAN's_structure_with_the_mean_potentials_aligned": {"r²SCAN": {"valence_band_top_eV": 0.0, "conduction_band_bottom_eV": 1.94}, "HSE06": {"valence_band_top_eV": -0.29, "conduction_band_bottom_eV": 2.02}}, "host_static_permittivity_in_r²SCAN_principal_values": [10.0, 10.0, 10.0], "r²SCAN": {"moments_and_shares": "within VASP's atomic spheres", "nearest_atoms_of_the_replaced_atom_Å": {"P": [2.37, 2.37, 2.37, 2.37]}, "by_charge": {"+1": {"no_atom_moved_in_this_functional": true, "nearest_atoms_Å": {"P": [2.29, 2.29, 2.29, 2.29]}, "guest_off_its_site_Å": 0.0, "largest_move_of_a_host_atom_Å": 0.08, "the_cell's_moment_μB": 0, "highest_filled_orbital": {"eV": -0.55, "percent_on_the_guest": 0}, "lowest_empty_orbital": {"eV": 2.2, "percent_on_the_guest": 10}}}}, "HSE06": {"moments_and_shares": "Hirshfeld's and Voronoi's, in our DFT code", "nearest_atoms_of_the_replaced_atom_Å": {"P": [2.37, 2.37, 2.37, 2.37]}, "by_charge": {"+1": {"no_atom_moved_in_this_functional": true, "nearest_atoms_Å": {"P": [2.29, 2.29, 2.29, 2.29]}, "guest_off_its_site_Å": 0.0, "largest_move_of_a_host_atom_Å": 0.08, "the_cell's_moment_μB": 0, "highest_filled_orbital": {"eV": -0.59, "percent_on_the_guest": 0}, "lowest_empty_orbital": {"eV": 2.6, "percent_on_the_guest": 5}}}}, "DD-RSH-CAM": {"moments_and_shares": "Hirshfeld's and Voronoi's, in our DFT code", "nearest_atoms_of_the_replaced_atom_Å": {"P": [2.37, 2.37, 2.37, 2.37]}, "by_charge": {"+1": {"no_atom_moved_in_this_functional": true, "nearest_atoms_Å": {"P": [2.28, 2.28, 2.28, 2.29]}, "guest_off_its_site_Å": 0.0, "largest_move_of_a_host_atom_Å": 0.08, "the_cell's_moment_μB": 0, "highest_filled_orbital": {"eV": -0.59, "percent_on_the_guest": 0}, "lowest_empty_orbital": {"eV": 2.77, "percent_on_the_guest": 5}}}}}, "structure": {"host": {"relaxed_in": "r²SCAN", "relaxed_by": "our DFT code", "cell": {"a": 5.473}, "sites": [["Ga", "1a", 0, 0, 0], ["Al", "3c", 0, 0.5, 0.5], ["P", "4e", 0.2502, 0.2502, 0.2502]], "starting_structure": "an ordered model of a disordered alloy, made by putting other elements into a structure from the Materials Project or the Crystallography Open Database and relaxing it with the learned potential PET-OMat"}, "defect_in_r²SCAN": {"supercell_vectors_Å": [[-5.473, -5.473, 5.473], [-5.473, 5.473, 5.473], [-5.473, 0.0, -10.945]], "the_16_nearest_atoms_from_the_guest_by_charge_Å": {"+1": [["P", 1.32, 1.32, 1.32], ["P", -1.32, 1.32, -1.32], ["P", -1.32, -1.32, 1.32], ["P", 1.32, -1.32, -1.33], ["Ga", -0.04, -2.72, -2.73], ["Ga", 0.04, -2.72, 2.73], ["Al", 2.73, -2.72, 0.03], ["Al", -2.73, -2.72, -0.03], ["Al", 2.73, -0.03, 2.73], ["Al", 2.73, 2.73, -0.03], ["Al", -2.73, 2.73, 0.03], ["Ga", -0.03, 2.73, 2.74], ["Ga", 0.02, 2.73, -2.74], ["Al", -2.74, -0.03, -2.73], ["Al", -2.73, 0.03, 2.74], ["Al", 2.73, 0.03, -2.74]]}}}, "notes": {"on all the methods": ["Charges from +1 to −1 were calculated, in a supercell of 48 atoms whose images lie 9.5 Å apart. There, at one mean-value k-point, away from Γ, VASP relaxed 16 defect structures with PBEsol, and then, with r²SCAN, the best at each charge that the defect held. A relaxation stops, often at its first step in the second functional, once it is predicted to gain under 4 meV more in the first or 8 meV in the second (16 after its first step), and that gain is counted. One that runs out of steps may have up to 50 meV left. The size correction (after Kumagai and Oba) uses a static permittivity of 10.0. Of the structures in PBEsol, 4 began from random distortions, at a charge of +1. Where PBEsol left other forms near the best there, the lowest few were relaxed in r²SCAN too. Last, one in PBEsol began from the best structure of a nearby charge. That stage found no clearly lower state that is counted.", "Only the nearest neighbours are listed, so longer bonds may be left out.", "Every value leaves out spin–orbit coupling, which in r²SCAN narrows the host's gap by 0.02 eV (1%).", "The host was relaxed with its symmetry kept. On a coarser k-mesh that both codes took, VASP's gap with the supercell's PAW files differs from our DFT code's in HSE06 by +0.003 eV (+0.1%), and in DD-RSH-CAM by +0.009 eV (+0.4%).", "DD-RSH-CAM's share of exact exchange comes from the electronic permittivity in r²SCAN, and wasn't made self-consistent. Fitted to the screening in the random-phase approximation on r²SCAN's bands, its inverse range is 1.24 Å⁻¹.", "The search can still miss a lower structure. In 91 settled defects of a random sample, twelve further random starting structures at each charge that they held lowered the least energy at some Fermi level by over 0.1 eV in 11, in r²SCAN's first supercell. The median of those falls was 0.4 eV (17% of the gap), and the largest 1.9 eV. Counting unstable charges too, 27 of 424 states fell by over 0.1 eV. This record's values include no such further random structures.", "To scale any error here, 0.1 eV is 4.3% of this crystal's gap in HSE06. The tests and other runs of ours that the methods' notes cite mostly used earlier builds of the programs."], "on r²SCAN": ["Aligned by the mean electrostatic potential, HSE06's valence-band top lies 0.29 eV below r²SCAN's, and its conduction-band bottom 0.08 eV above r²SCAN's, whose gap is 1.94 eV with the supercell's settings. Unless it is said below, a deep level stays put while those edges move, so its depth changes by that edge's shift.", "With r²SCAN, VASP also relaxed the states that are stable or nearly so in a larger supercell, of 96 atoms whose images lie 13.4 Å apart, and corrected them likewise. That changed their energies by +0.01 eV at +1. The results include those changes, while the structures are the first cell's. Any other charge takes the change of the nearest one that was repeated. Counting from the valence-band top, the first cell alone gave (+1/0) shallow, about 0.15 eV from the conduction-band bottom by a hydrogen-like model.", "The level (+1/0) is shallow: no deeper state of its electron was found by a search that began in PBEsol, and a hydrogen-like model with a calculated band mass of 1.1 free-electron masses binds it by roughly 0.15 eV. No negative state was found to be stable in the gap (though the crossing (+1/−1) lies only 0.27 eV inside the conduction band).", "At a charge of +1, it has 4 P at 2.29 Å, where Al had 4 P at 2.37 Å.", "At a charge of −1 it or the atoms near it can rearrange, but the best such structure that was found misses being stable by 0.69 eV where it comes nearest: it has 3 P at 2.28 Å, where Al had 4 P at 2.37 Å (of which 1 P is now 3.46 Å away), and lies 1.2 Å off the site.", "These energies put the crystal 3 meV per atom above its competing phases of other formulas, which is within the functional's error, so it is taken as level with them, which narrows the chemical potentials' range or fixes them.", "With the Fermi level less than 1.22 eV above the valence-band top its energy is below zero, so it would form until it had pushed the Fermi level back.", "The chemical potentials rest on energies at 0 K in r²SCAN, by our DFT code, of the elements, the host and any competing phases, each relaxed within its symmetry and searched for lower magnetic states in small cells. Those phases were picked from lists of known and predicted crystals by earlier calculations and learned potentials' estimates, so one may have been missed. Unmeasured cells that seem to be only the host with a little of the guest weren't counted.", "The formation energy depends only on the difference between the two chemical potentials, and other pairs may give the same."], "on HSE06": ["Our DFT code then relaxed the perfect cell and three of the defect's structures in HSE06, on the same lattice. The perfect cell's atoms hardly moved. The valence-band top and the gap of 2.31 eV are HSE06's by our DFT code for the crystal's own cell, whose atoms were relaxed likewise, but on a k-mesh and with its symmetry kept. That hardly changed the gap.", "At each structure's end our DFT code searched for a lower electronic state, with the net spin free. The atoms were held in that search, so it can miss a state that is lower only once they have moved. For the states that count it found none more than 0.03 eV lower.", "With r²SCAN, VASP also relaxed the states that are stable or nearly so in a larger supercell, of 96 atoms whose images lie 13.4 Å apart, and corrected them likewise. That changed their energies by +0.01 eV at +1. HSE06 wasn't run in that cell, and its energies at those charges are given the same changes. Any other charge takes the change of the nearest one that was repeated.", "As the Fermi level rises through the gap, the defect's charge goes from +1 to 0. (+1/0) is shallow: no deeper state of its electron was found, and a hydrogen-like model with a calculated band mass of 1.1 free-electron masses binds it by roughly 0.15 eV. No negative state was found to be stable in the gap (though the crossing (+1/−1) lies only 0.26 eV inside the conduction band).", "Counting from the valence-band top, the study from r²SCAN's energies, in the same gap, has (+1/0) shallow, about 0.15 eV from the conduction-band bottom by a hydrogen-like model.", "At a charge of +1, it has 4 P at 2.29 Å, where Al had 4 P at 2.37 Å.", "At a charge of −1 it can rearrange, but the best such structure that was found misses being stable by 0.66 eV where it comes nearest: it has 3 P at 2.28 Å, where Al had 4 P at 2.37 Å (of which 1 P is now 3.41 Å away), and lies 1.2 Å off the site.", "In HSE06 some of the charge is in a band at a charge of 0, so that state is left out.", "The defect's own relaxation in HSE06 gained 0.00 eV at +1 and 0.02 eV at −1.", "These further numbers aren't settled. A state at a charge of 0 isn't counted, since some of the charge is in a band. If it is counted, then by HSE06's own states, at +1, 0 and −1, (+1/0) lies 0.02 eV inside the conduction band. The energy of so spread an electron depends on the cell. At its one k-point, the perfect crystal's lowest empty level lies 0.44 eV above the conduction-band bottom, and the electron gains up to 0.13 eV by exchange with itself.", "A shallow level's depth isn't the hybrid's own, since the model takes the mass and permittivity that the study in r²SCAN used."], "on DD-RSH-CAM": ["Our DFT code then relaxed the perfect cell and three of the defect's structures in DD-RSH-CAM, on the same lattice. The perfect cell's atoms moved by up to 0.01 Å, which gained 0.01 eV, and the defect's structures were given the same moves beforehand. The valence-band top and the gap of 2.46 eV are DD-RSH-CAM's by our DFT code for the crystal's own cell, whose atoms were relaxed likewise, but on a k-mesh and with its symmetry kept. That widened the gap by 0.01 eV. DD-RSH-CAM's share of exact exchange falls from 100% at short range to 13% at long range, which is the inverse of the crystal's electronic permittivity, and is half way between at 0.4 Å.", "At each structure's end our DFT code searched for a lower electronic state, with the net spin free. The atoms were held in that search, so it can miss a state that is lower only once they have moved. For the states that count it found none more than 0.03 eV lower.", "With r²SCAN, VASP also relaxed the states that are stable or nearly so in a larger supercell, of 96 atoms whose images lie 13.4 Å apart, and corrected them likewise. That changed their energies by +0.01 eV at +1. DD-RSH-CAM wasn't run in that cell, and its energies at those charges are given the same changes. Any other charge takes the change of the nearest one that was repeated.", "As the Fermi level rises through the gap, the defect's charge goes from +1 to 0. (+1/0) is shallow: no deeper state of its electron was found, and a hydrogen-like model with a calculated band mass of 1.1 free-electron masses binds it by roughly 0.15 eV. No negative state was found to be stable in the gap (though the crossing (+1/−1) lies only 0.20 eV inside the conduction band).", "Counting from the valence-band top, the study from r²SCAN's energies, in HSE06's gap of 2.3 eV, has (+1/0) shallow, about 0.15 eV from the conduction-band bottom by a hydrogen-like model.", "At a charge of +1, it has 4 P at 2.28 Å, where Al had 4 P at 2.37 Å.", "At a charge of −1 it can rearrange, but the best such structure that was found misses being stable by 0.54 eV where it comes nearest: it has 3 P at 2.28 Å, where Al had 4 P at 2.37 Å (of which 1 P is now 3.40 Å away), and lies 1.2 Å off the site.", "The defect's own relaxation in DD-RSH-CAM gained 0.00 eV at +1, 0.00 eV at 0 and 0.02 eV at −1.", "A shallow level's depth isn't the hybrid's own, since the model takes the mass and permittivity that the study in r²SCAN used."]}, "run_times": ["HSE06 single point, with a search for lower states, in our DFT code (48 atoms): 61 s on 8 vCPUs (AMD EPYC).", "HSE06 relaxation, with a search for lower states, in our DFT code, 4 runs (48 atoms): 26 to 293 s each on 8 vCPUs (AMD EPYC, Intel Xeon).", "HSE06 band edges of the host in our DFT code (8 atoms): 6 s on 16 vCPUs (AMD EPYC).", "HSE06 relaxation of the host's own cell in our DFT code (8 atoms): 13 s on 8 vCPUs (AMD EPYC).", "HSE06 band edges of the host in our DFT code (8 atoms): 11 s on 8 vCPUs (AMD EPYC).", "DD-RSH-CAM single point, with a search for lower states, in our DFT code (48 atoms): 70 s on 8 vCPUs (AMD EPYC).", "DD-RSH-CAM relaxation, with a search for lower states, in our DFT code, 4 runs (48 atoms): 40 to 247 s each on 8 vCPUs (AMD EPYC, Intel Xeon).", "DD-RSH-CAM band edges of the host in our DFT code (8 atoms): 5 s on 16 vCPUs (AMD EPYC).", "DD-RSH-CAM relaxation of the host's own cell in our DFT code (8 atoms): 17 s on 8 vCPUs (AMD EPYC).", "DD-RSH-CAM band edges of the host in our DFT code (8 atoms): 25 s on 8 vCPUs (Intel Xeon).", "HSE06 single point of a reference in our DFT code, 2 runs (1 to 2 atoms): 7 to 11 s each on 8 vCPUs (AMD EPYC).", "r²SCAN single point, with a search for lower states, in our DFT code, 2 runs (48 atoms): 23 to 26 s each on 8 vCPUs (AMD EPYC).", "r²SCAN single point of a reference in our DFT code, 2 runs (1 to 2 atoms): 2 to 7 s each on 8 vCPUs (AMD EPYC, Intel Xeon)."]}